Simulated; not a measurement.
{"title": "On fluorinated α-Al₂O₃(0001), with 15.3 F per nm², one Al atom takes 1 CH₃ in exchange for the surface's halide", "sort": "ligand exchange", "process": "A model of a step in thermal atomic layer etching. Materials and reagents are varied systematically, so this pair needn't be a known or workable etch.", "surface": "fluorinated α-Al₂O₃(0001), with 15.3 F per nm². The reacting atom is one of the top Al atoms, chosen for its bonds to F. It starts with 3 O and 3 F as neighbours, of which no F is terminal.", "notation": "Each energy is that of its equation's right side less the left, so it's negative where energy is released. What isn't in square brackets is a gas.", "series": [{"series": "On fluorides and fluorinated surfaces, a metal atom takes 1 CH₃ in exchange for the surface's halide", "what_changes": "the surface", "here": "fluorinated α-Al₂O₃(0001), with 15.3 F per nm²"}, {"series": "On surfaces of Al₂O₃ that end in a halide, a metal atom takes 1 CH₃ in exchange for the surface's halide", "what_changes": "the face or the site", "here": "fluorinated α-Al₂O₃(0001), with 15.3 F per nm²"}, {"series": "On fluorinated α-Al₂O₃(0001), with 15.3 F per nm², one Al atom takes 1 of an anionic ligand in exchange for the surface's halide", "what_changes": "the ligand", "here": "CH₃"}, {"series": "On fluorinated α-Al₂O₃(0001), with 15.3 F per nm², one Al atom takes one CH₃ after another", "what_changes": "their number", "here": 1}], "method": {"slab": "The slab was cut from the bulk crystal, with 4 Al–O₃–Al layers, of which the lowest is held. Each outer Al and its three O were replaced by three F. Its back has the same ending, which is held too. For this record DFT relaxed all but the 28 held atoms of the slab's 126 (Al₄₂O₄₂F₄₂), in a periodic cell of 12.58 by 12.58 Å at 120° (1.37 nm²) that is 25 Å high.", "dft": "Plane-wave PAW DFT in our DFT code, with a cutoff of 570 eV (around which the plane waves fade out), the Γ point alone, Gaussian smearing of 0.02 eV and a dipole correction. Each gas is one molecule in a box, at the same cutoff. Structures were converged on r²SCAN+rVV10's own forces, to 0.03 eV/Å unless a doubt says otherwise, by our optimiser, in which a learned potential only chooses the next point. Each energy is then a single point with a search for lower electronic states, magnetic ones included. The values in HSE06-D3(BJ), rev-vdW-DF2, RPBE and ωB97M-V are such single points on r²SCAN+rVV10's structures, and not those methods' own minima or saddles. RPBE has no dispersion term, so can put a state that dispersion binds, as it does a large adsorbed molecule, far too high.", "search": "Each changed surface was searched with the potential PET-MAD-S 1.6, learned from r²SCAN without spin, with D3(BJ) added, in 144 to 480 relaxations from random starts, short hot dynamics, ligands placed anew and hops of anions. Only forms in which every ligand is whole and bonded to the reacting atom, and no other metal atom has moved by over 1.6 Å, were counted. Those counts include a deeper search, from new starts and with more moves of anions, for the surface without its Al atom and 3 F. The vacancy was also searched without the limit on moves, which gained 0.1 eV at most. Molecules' shapes and spins were searched with the learned potential OrbMol-v2. DFT relaxed the lowest one or few of each, and its own lowest is given. A lower form may exist."}, "known_errors": ["This sort missed our check against the temperatures at which chlorosilanes and TiCl₄ begin to etch fluoride powders, which tests only an order. Over 17 cases, the energy of an atom's whole removal from one flat face in r²SCAN+rVV10 put 28 of 38 like pairs (74%) in the measured order, where the mark was 75% and chance gives 50%. Those cases rest on seven slabs, and no other ligand or sort of surface was tested.", "A search with twice the effort and another seed led DFT to a form of one of the changed surfaces over 0.1 eV lower in 11 of 46 repeated cases (by up to 1.33 eV). Those repeats were made without any deeper search. On halides, slabs with 1.5 to 2.1 times the atoms changed 12 cases' energies by 0.076 eV on average (2.1% of their mean size), and by at most 0.22. VASP, on the same structures and where it found the same total moments, changed 26 cases' energies by 0.035 eV on average (1.3% of their mean size), and by at most 0.18. A finer k-mesh changed 24 cases' energies by 0.007 eV on average (0.2% of their mean size), and by at most 0.08.", "With two or more ligands on the atom, one search alone can miss a far lower form. ", "Molecules and crystals passed our check of the changes between like cases, against measured or tabulated enthalpies, which include the vibrations that these energies lack. r²SCAN+rVV10's mean errors, with their shares of the enthalpies' mean size, were 0.17 eV (5%) for 19 sublimations of halides, 0.10 eV (9%) for 13 gaseous dimers and adducts, 0.31 eV (33%) for 9 gas reactions that each exchange two to four F for Cl (half of it from InF₃ alone) and 0.33 eV (35%) for 4 reactions that form gaseous acetylacetonates. In the first two groups its values mostly lie above the enthalpies. On r²SCAN+rVV10's structures the four shares were 4, 8, 50 and 52% in HSE06-D3(BJ); 11, 10, 39 and 46% in rev-vdW-DF2; 43, 42, 41 and 53% in RPBE; 4, 5, 35 and 24% in ωB97M-V.", "Energies are electronic ones, extrapolated to no smearing, with no zero-point, thermal or entropy terms and no spin–orbit coupling. They hold for this slab and coverage, and the slab's size wasn't varied for this case.", "These are differences between minima. No barrier was calculated, nor any decomposition of the ligands, and each gas is the one written molecule, though some would condense or form larger ones."], "doubts": ["Its metal atoms are sixfold, under a closed layer of bridging F, so it's probably far less reactive than a rough fluorinated surface."], "values": [{"quantity": "energy to take up the last ligand from its acid", "definition": "[the starting surface] + CH₄ → [the surface with 1 CH₃ on its Al atom and 1 F fewer] + HF", "eV": {"r²SCAN+rVV10": 3.02, "HSE06-D3(BJ)": 2.79, "rev-vdW-DF2": 2.86, "RPBE": 3.03, "ωB97M-V": 2.91}, "agreement": "The 4 methods with dispersion agree on the sign, and span 0.23 eV, or 8% of r²SCAN+rVV10's value. RPBE, without dispersion, has the same sign as r²SCAN+rVV10."}, {"quantity": "energy for the atom to leave with its ligands", "definition": "[the surface with 1 CH₃ on its Al atom and 1 F fewer] → [the surface without its Al atom and 3 F] + AlF₂(CH₃)", "eV": {"r²SCAN+rVV10": 3.6, "HSE06-D3(BJ)": 3.44, "rev-vdW-DF2": 2.81, "RPBE": 1.05, "ωB97M-V": 3.45}, "agreement": "The 4 methods with dispersion agree on the sign, and span 0.79 eV, or 22% of r²SCAN+rVV10's value. RPBE, without dispersion, has the same sign as r²SCAN+rVV10."}, {"quantity": "energy for the atom to leave as its plain halide", "definition": "[the starting surface] → [the surface without its Al atom and 3 F] + AlF₃", "eV": {"r²SCAN+rVV10": 4.86, "HSE06-D3(BJ)": 4.6, "rev-vdW-DF2": 4.01, "RPBE": 2.45, "ωB97M-V": 4.67}, "agreement": "The 4 methods with dispersion agree on the sign, and span 0.85 eV, or 17% of r²SCAN+rVV10's value. RPBE, without dispersion, has the same sign as r²SCAN+rVV10."}, {"quantity": "energy of the whole removal from this site", "definition": "[the starting surface] + CH₄ → [the surface without its Al atom and 3 F] + AlF₂(CH₃) + HF", "eV": {"r²SCAN+rVV10": 6.62, "HSE06-D3(BJ)": 6.23, "rev-vdW-DF2": 5.68, "RPBE": 4.08, "ωB97M-V": 6.36}, "agreement": "The 4 methods with dispersion agree on the sign, and span 0.94 eV, or 14% of r²SCAN+rVV10's value. RPBE, without dispersion, has the same sign as r²SCAN+rVV10."}, {"quantity": "dimerisation energy of the product", "definition": "2 AlF₂(CH₃) → (AlF₂(CH₃))₂", "eV": {"r²SCAN+rVV10": -2.16, "HSE06-D3(BJ)": -1.99, "rev-vdW-DF2": -1.83, "RPBE": -1.5, "ωB97M-V": -2.03}, "agreement": "The 4 methods with dispersion agree on the sign, and span 0.33 eV, or 15% of r²SCAN+rVV10's value. RPBE, without dispersion, has the same sign as r²SCAN+rVV10."}, {"quantity": "energy to take up the last ligand from another reagent", "definition": "[the starting surface] + Al(CH₃)₃ → [the surface with 1 CH₃ on its Al atom and 1 F fewer] + AlF(CH₃)₂", "eV": {"r²SCAN+rVV10": 0.85, "HSE06-D3(BJ)": 0.75, "rev-vdW-DF2": 0.76, "RPBE": 0.97, "ωB97M-V": 0.79}, "agreement": "The 4 methods with dispersion agree on the sign, and span 0.10 eV, or 12% of r²SCAN+rVV10's value. RPBE, without dispersion, has the same sign as r²SCAN+rVV10."}, {"quantity": "energy of the whole removal from this site by that reagent", "definition": "[the starting surface] + Al(CH₃)₃ → [the surface without its Al atom and 3 F] + AlF₂(CH₃) + AlF(CH₃)₂", "eV": {"r²SCAN+rVV10": 4.45, "HSE06-D3(BJ)": 4.19, "rev-vdW-DF2": 3.57, "RPBE": 2.02, "ωB97M-V": 4.25}, "agreement": "The 4 methods with dispersion agree on the sign, and span 0.88 eV, or 20% of r²SCAN+rVV10's value. RPBE, without dispersion, has the same sign as r²SCAN+rVV10."}], "states": {"about": "All of these are r²SCAN+rVV10's, unless a key names another method. An atom's number is its place in the cell, and a bonded neighbour is any atom within about 1.3 times the sum of the covalent radii. A slab's gap and edges are those of the whole thin slab at its k-points, surface states and underside included, so they aren't the material's own. Where a molecule has no bound empty level, its LUMO is a state of its box. The dipole is the whole cell's, and is positive where its positive end is on top. Numbers differ from state to state. Positions are those of the reacting atom, its ligands and their bonded neighbours, or of the atoms around a vacancy, with the vacuum along +z.", "each": [{"state": "the starting surface", "formula": "Al₄₂O₄₂F₄₂", "bonded_neighbours_Å": {"Al104": "F113 1.76, F116 1.76, F120 1.76, O79 1.92, O74 1.92, O73 1.92"}, "bonds_that_tie_it_to_the_surface_Å": {"Al104": [1.76, 1.76, 1.76, 1.92, 1.92, 1.92]}, "bader_charges_e": {"Al104": 2.62}, "gap_eV": {"r²SCAN+rVV10": 7.71, "HSE06-D3(BJ)": 8.7}, "band_edges_from_the_vacuum_eV": {"r²SCAN+rVV10": {"highest_filled": -9.32, "lowest_empty": -1.61}, "HSE06-D3(BJ)": {"highest_filled": -10.19, "lowest_empty": -1.5}}, "dipole_e_Å": -0.04, "positions_Å": "O73 1.11 0.96 10.24; O74 0.28 -1.44 10.24; O79 -1.39 0.48 10.24; Al104 0.00 0.00 11.48; F113 1.52 -0.31 12.31; F116 -1.03 -1.15 12.31; F120 -0.49 1.47 12.31"}, {"state": "the surface with 1 CH₃ on its Al atom and 1 F fewer", "formula": "Al₄₂CH₃O₄₂F₄₁", "bonded_neighbours_Å": {"Al104": "F116 1.77, F113 1.79, O79 1.92, O73 1.93, O74 1.99, C126 2.03"}, "bonds_that_tie_it_to_the_surface_Å": {"Al104": [1.77, 1.79, 1.92, 1.93, 1.99]}, "ligands'_bonds_to_metal_atoms_Å": ["CH₃: C126–Al92 2.24, C126–Al104 2.03"], "rise_from_its_starting_place_Å": 0.06, "bader_charges_e": {"Al104": 2.58, "C126": -0.9, "sum over the ligands": -0.76}, "gap_eV": {"r²SCAN+rVV10": 7.04, "HSE06-D3(BJ)": 7.82}, "band_edges_from_the_vacuum_eV": {"r²SCAN+rVV10": {"highest_filled": -8.41, "lowest_empty": -1.37}, "HSE06-D3(BJ)": {"highest_filled": -9.08, "lowest_empty": -1.25}}, "dipole_e_Å": 0.14, "positions_Å": "O73 1.11 0.97 10.26; O74 0.27 -1.43 10.24; O79 -1.39 0.49 10.26; Al92 -1.78 2.05 11.22; Al104 -0.02 0.04 11.53; F113 1.56 -0.39 12.26; F116 -1.04 -1.18 12.31; C126 -0.39 1.51 12.89; H127 0.01 0.71 13.54; H128 0.36 2.29 12.94; H129 -1.24 1.81 13.48"}, {"state": "CH₄", "formula": "CH₄", "bonded_neighbours_Å": {"H1": "C2 1.09"}, "bader_charges_e": {"H1": -0.01, "C2": 0.02}}, {"state": "HF", "formula": "HF", "bonded_neighbours_Å": {"H1": "F2 0.92"}, "bader_charges_e": {"H1": 0.72, "F2": -0.72}}, {"state": "the surface without its Al atom and 3 F", "formula": "Al₄₁O₄₂F₃₉", "bonded_neighbours_Å": {"O74": "Al96 1.75, Al70 1.79, Al62 1.88", "O79": "Al92 1.75, Al69 1.79, Al62 1.88", "O73": "Al95 1.75, Al67 1.79, Al62 1.88", "Al96": "O74 1.75, O78 1.82, O83 1.86, F112 1.85, F118 1.86", "Al92": "O79 1.75, O76 1.82, O82 1.86, F106 1.85, F116 1.86", "Al95": "O73 1.75, O81 1.82, O88 1.86, F115 1.85, F111 1.86", "F116": "Al103 1.78, Al92 1.86", "F111": "Al99 1.78, Al95 1.86"}, "gap_eV": {"r²SCAN+rVV10": 6.72, "HSE06-D3(BJ)": 7.78}, "dipole_e_Å": 0.28, "positions_Å": "O73 7.45 11.89 10.23; O74 6.58 9.39 10.23; O79 4.84 11.39 10.23; Al92 4.46 12.93 10.98; Al95 8.96 11.46 10.98; Al96 5.44 8.29 10.98; F111 8.82 12.80 12.26; F116 3.37 12.13 12.26"}, {"state": "AlF₂(CH₃)", "formula": "AlCH₃F₂", "bonded_neighbours_Å": {"Al1": "F2 1.64, F3 1.64, C4 1.92"}, "bader_charges_e": {"Al1": 2.49, "F2": -0.88, "F3": -0.88, "C4": -0.78}, "homo_lumo_gap_eV": {"r²SCAN+rVV10": 7.12, "HSE06-D3(BJ)": 7.71}, "positions_Å": "Al1 8.09 7.55 8.19; F2 7.89 6.11 7.43; F3 8.32 7.49 9.82; C4 8.06 9.23 7.25; H5 8.87 9.88 7.58; H6 8.14 9.09 6.17; H7 7.12 9.76 7.45"}, {"state": "AlF₃", "formula": "AlF₃", "bonded_neighbours_Å": {"Al1": "F4 1.63, F3 1.63, F2 1.63"}, "bader_charges_e": {"Al1": 2.6, "F4": -0.87}}, {"state": "(AlF₂(CH₃))₂", "formula": "Al₂C₂H₆F₄", "bonded_neighbours_Å": {"Al1": "F2 1.64, F10 1.81, F3 1.81, C4 1.92", "Al8": "F9 1.64, F3 1.81, F10 1.81, C11 1.92"}, "bader_charges_e": {"Al1": 2.53, "Al8": 2.53, "F10": -0.91, "C11": -0.78}}, {"state": "Al(CH₃)₃", "formula": "AlC₃H₉", "bonded_neighbours_Å": {"Al1": "C2 1.95, C10 1.95, C6 1.95"}, "bader_charges_e": {"Al1": 2.35, "C10": -0.75}}, {"state": "AlF(CH₃)₂", "formula": "AlC₂H₆F", "bonded_neighbours_Å": {"Al1": "F2 1.66, C3 1.94, C7 1.94"}, "bader_charges_e": {"Al1": 2.41, "F2": -0.89, "C7": -0.77}}]}, "run_times": ["r²SCAN+rVV10 relaxation in our DFT code, with the learned potential PET-MAD choosing the steps, 4 runs (122 to 129 atoms): 31 to 53 s each on 16 vCPUs (AMD EPYC).", "r²SCAN+rVV10 single point in our DFT code, with a search for lower electronic states, 4 runs (122 to 129 atoms): 44 to 105 s each on 16 vCPUs (AMD EPYC, Intel Xeon).", "search for low forms with the learned potential PET-MAD and D3(BJ), 5 runs (122 to 129 atoms): 1,367 to 4,270 s each on 16 vCPUs (AMD EPYC, Intel Xeon).", "search for low forms with the learned potential PET-MAD and D3(BJ) (126 atoms): 1,660 s on 32 vCPUs (Intel Xeon).", "rev-vdW-DF2 single point in our DFT code, with a search for lower electronic states, 4 runs (122 to 129 atoms): 33 to 85 s each on 16 vCPUs (AMD EPYC, Intel Xeon).", "RPBE single point in our DFT code, with a search for lower electronic states, 4 runs (122 to 129 atoms): 27 to 38 s each on 16 vCPUs (AMD EPYC).", "HSE06-D3(BJ) single point in our DFT code, with a search for lower electronic states, 4 runs (122 to 129 atoms): 11 to 13 s each on one H200.", "ωB97M-V single point in our DFT code, with a search for lower electronic states, 4 runs (122 to 129 atoms): 25 to 27 s each on one H200.", "search for a molecule's low forms with the learned potential OrbMol-v2, 7 runs (2 to 13 atoms): 12 to 77 s each on 8 vCPUs (AMD EPYC).", "r²SCAN+rVV10 relaxation of a molecule in our DFT code, with the learned potential OrbMol-v2 choosing the steps, 7 runs (2 to 14 atoms): 12 to 34 s each on 16 vCPUs (AMD EPYC).", "r²SCAN+rVV10 single point of a molecule in our DFT code, with a search for lower electronic states, 7 runs (2 to 14 atoms): 29 to 50 s each on 8 vCPUs (AMD EPYC).", "rev-vdW-DF2 single point of a molecule in our DFT code, with a search for lower electronic states, 7 runs (2 to 14 atoms): 18 to 37 s each on 8 vCPUs (AMD EPYC).", "RPBE single point of a molecule in our DFT code, with a search for lower electronic states, 7 runs (2 to 14 atoms): 9 to 19 s each on 8 vCPUs (AMD EPYC).", "HSE06-D3(BJ) single point of a molecule in our DFT code, with a search for lower electronic states, 6 runs (2 to 13 atoms): 19 to 41 s each on 8 vCPUs (AMD EPYC).", "ωB97M-V single point of a molecule in our DFT code, with a search for lower electronic states, 4 runs (2 to 7 atoms): 63 to 83 s each on 8 vCPUs (AMD EPYC).", "HSE06-D3(BJ) single point of a molecule in our DFT code, with a search for lower electronic states (14 atoms): 14 s on one H200.", "ωB97M-V single point of a molecule in our DFT code, with a search for lower electronic states, 3 runs (10 to 14 atoms): 19 s each on one H200.", "a run of our DFT code that needed more memory, 2 runs (10 to 13 atoms): 31 to 49 s each on 8 vCPUs (AMD EPYC)."]}